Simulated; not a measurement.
{"property": "binding energies and charge levels of a defect pair", "host": "β-Si₃N₄", "formula": "Si3N4", "space_group": "P6_3/m", "defect": "C on a site of Si next to C on a site of Si", "symbol": "C_Si–C_Si", "method": "The defects' values and the gaps are calculated by DFT, and not measured. The main ones are the hybrid HSE06's, with PBE0's and r²SCAN's beside them where those were obtained. The program is the DFT code, a plane-wave PAW code, at 420 eV, with one mean-value k-point in each supercell. In every functional the cell is held at r²SCAN's lattice, and the host's sites and the distances between them are r²SCAN's. At each charge r²SCAN relaxed many starts in the small cell (sites, bonds made or broken, spins and random moves), and the best of those in the main cell. HSE06 then relaxed the best few at the charges that might be stable, with further starts where a carrier might settle on one atom. PBE0, whose gap is wider, relaxed HSE06's lowest states again. Charged cells have Kumagai and Oba's correction (Phys. Rev. B 89, 195205), by our own code, with the static permittivity. Band edges are the perfect crystal's in the same functional, a hybrid's from a coarse mesh plus r²SCAN's change to a fine one, and they aren't shifted to the measured gap. As a check of the size, r²SCAN's lowest structures were relaxed again in the large cell. There is no spin–orbit coupling, dispersion term or vibrational energy. Each run's spin is collinear and fixed. Open shells with no net spin were tried only on dangling bonds in a covalent crystal, or where some moments had turned over by themselves. Holes on separate anions were mostly tried only with parallel spins, so their net spin is undecided.", "known_error": "Against 60 measured levels of pairs, most of them in Si and none a deep one in an oxide, this method's HSE06 missed by 0.09 eV on average and by at most 0.42, so close levels or spins may be in the wrong order, and 14 of the 60 came out metastable or at or beyond a band's edge. Against 18 measured binding energies HSE06 missed by 0.21 eV on average and by at most 0.74, nearly always binding too strongly. Other functionals' values weren't checked against measurements. Levels in wide-gap oxides and nitrides are probably less sure, since they move with the share of exact exchange. The large cell moved about 95% of r²SCAN's levels and bindings by 0.09 eV or less, though it tends to move a layered host's further. Searching 61 defects again, with three times the random moves, found a lower state in HSE06 for 5 of them, by 0.2 to 0.5 eV, and at 7 of 183 stable charges.", "definitions": "The two parts are nearest neighbours of their kinds of site, and an interstitial lies beside its partner or on an atom beside it. A binding energy is the separate parts' energy less the pair's, so it's positive where they attract. At a fixed charge the parts share it in the cheapest way that their counted states allow, which may leave a hole (h⁺) or an electron (e⁻) to the crystal. At a given Fermi level each has its own stable charge, and electrons come and go at that level. A neutral defect is the lowest of its neutral state and its charged ones with their carriers given to the crystal, at the band's edge or self-trapped. Each charge has the lowest sites, shape and spin that were found for it, so a level may join states on unlike sites. Levels are thermodynamic. Stable charges, structures and unlabelled values are HSE06's. A level at or just beyond an edge is of a localised state, and may lie inside the real gap, above all where HSE06's is too narrow. Another functional's values are for the same charges, from its own valence band, and may lie outside its own gap. They're left out where no such state was obtained in it, or its lowest isn't counted. A state isn't counted if a carrier has over 30% of its weight spread on the far half of the atoms, so shallow, hydrogen-like levels are missing, and such a donor or acceptor shows as charged across the gap. Nor is one in which the host breaks down at an extreme charge, by joining its anions with more holes than the parts bring or by further atoms leaving their sites, though most that have a milder charge's shape do count, as do most pairs with v_O at +2. Such states weren't searched in full. A state's energy is its cell's less the perfect cell's, with its electrons exchanged at the valence band's top and no reservoir for its atoms. Its nearest atoms are in Å from its middle. An atom's moment is the spin in its share of the cell, which can be a neighbour's dangling bond's. A small v is a vacancy.", "notes_with_values_in_HSE06_unless_they_name_another_method": ["Some of these results are doubtful; see the notes after them."], "band_gap_eV": {"HSE06": 5.78, "PBE0": 6.54, "r2SCAN": 4.99}, "binding_energies": {"at_fixed_charge": [{"reaction": "C_Si(0) + C_Si(+1) → C_Si–C_Si(+1)", "binding_eV": {"HSE06": 0.76, "PBE0": 0.77, "r2SCAN": 0.72, "r2SCAN_in_the_large_cell": 0.7}}, {"reaction": "C_Si(0) + C_Si(0) → C_Si–C_Si(0)", "binding_eV": {"HSE06": -0.11, "PBE0": -0.11, "r2SCAN": 0.04, "r2SCAN_in_the_large_cell": 0.05}}, {"reaction": "C_Si(-2) + C_Si(0) → C_Si–C_Si(-2)", "binding_eV": {"HSE06": 2.01, "PBE0": 2.02, "r2SCAN": 1.99, "r2SCAN_in_the_large_cell": 1.97}}, {"reaction": "C_Si(-2) + C_Si(-2) → C_Si–C_Si(-4)", "binding_eV": {"HSE06": 1.4, "PBE0": 1.42, "r2SCAN": 1.56, "r2SCAN_in_the_large_cell": 1.39}}], "by_fermi_level_in_HSE06": [{"fermi_level": "the valence band's top", "reaction": "C_Si(+1) + C_Si(+1) + e⁻ → C_Si–C_Si(+1)", "doubt": "Undecided, since in HSE06 it would move by +0.9 eV with the rearranged states that aren't counted.", "binding_eV": {"HSE06": 0.32}}, {"fermi_level": "mid-gap", "reaction": "C_Si(0) + C_Si(0) → C_Si–C_Si(0)", "binding_eV": {"HSE06": -0.11}}, {"fermi_level": "the conduction band's bottom", "reaction": "C_Si(-4) + C_Si(-4) → C_Si–C_Si(-4) + 4 e⁻", "binding_eV": {"HSE06": -0.11}}], "between_neutral_defects_in_HSE06": {"binding_eV": {"HSE06": -0.11}, "with_their_carriers_in_the_crystal": []}, "further_apart_in_r2SCAN": {"charge": 0, "about": "Some pairings beyond nearest neighbours, on the nearest pair's kinds of site, each relaxed once at its spin, with no search. A negative energy means that it's bound more strongly.", "pairings": [{"sites_apart_Å": 3.89, "energy_above_the_nearest_pair_eV": {"r2SCAN": -0.04}}]}}, "stable_charges_in_HSE06": [1, 0, -2, -4], "charge_transition_levels": [{"transition": "(+1/0)", "above_valence_band_eV": {"HSE06": 1.32, "PBE0": 1.7, "r2SCAN": 0.66, "r2SCAN_in_the_large_cell": 0.64}, "below_conduction_band_in_HSE06_eV": 4.46}, {"transition": "(0/-2)", "above_valence_band_eV": {"HSE06": 3.2, "PBE0": 3.58, "r2SCAN": 2.62, "r2SCAN_in_the_large_cell": 2.64}, "below_conduction_band_in_HSE06_eV": 2.58}, {"transition": "(-2/-4)", "above_valence_band_eV": {"HSE06": 4.56, "PBE0": 4.95, "r2SCAN": 3.81, "r2SCAN_in_the_large_cell": 3.89}, "below_conduction_band_in_HSE06_eV": 1.21}], "levels_of_metastable_charges_between": [{"transition": "(0/-1)", "above_valence_band_eV": {"HSE06": 3.33, "r2SCAN": 2.67}, "below_conduction_band_in_HSE06_eV": 2.44}, {"transition": "(-1/-2)", "above_valence_band_eV": {"HSE06": 3.06, "r2SCAN": 2.57}, "below_conduction_band_in_HSE06_eV": 2.71}, {"transition": "(-2/-3)", "above_valence_band_eV": {"HSE06": 5.4, "r2SCAN": 4.52}, "below_conduction_band_in_HSE06_eV": 0.38}, {"transition": "(-3/-4)", "above_valence_band_eV": {"HSE06": 3.73, "r2SCAN": 3.1}, "below_conduction_band_in_HSE06_eV": 2.05}], "parts_alone": {"C_Si": {"stable_charges_in_HSE06": [1, 0, -2, -4], "charge_transition_levels": [{"transition": "(+1/0)", "above_valence_band_eV": {"HSE06": 0.44, "PBE0": 0.82, "r2SCAN": -0.01, "r2SCAN_in_the_large_cell": -0.01}, "below_conduction_band_in_HSE06_eV": 5.33}, {"transition": "(0/-2)", "above_valence_band_eV": {"HSE06": 4.26, "PBE0": 4.64, "r2SCAN": 3.59, "r2SCAN_in_the_large_cell": 3.6}, "below_conduction_band_in_HSE06_eV": 1.52}, {"transition": "(-2/-4)", "above_valence_band_eV": {"HSE06": 5.4, "PBE0": 5.79, "r2SCAN": 4.72, "r2SCAN_in_the_large_cell": 4.73}, "below_conduction_band_in_HSE06_eV": 0.38}], "levels_of_metastable_charges_between": [{"transition": "(0/-1)", "above_valence_band_eV": {"HSE06": 4.32, "PBE0": 4.7, "r2SCAN": 3.55, "r2SCAN_in_the_large_cell": 3.55}, "below_conduction_band_in_HSE06_eV": 1.46}, {"transition": "(-1/-2)", "above_valence_band_eV": {"HSE06": 4.2, "PBE0": 4.59, "r2SCAN": 3.63, "r2SCAN_in_the_large_cell": 3.65}, "below_conduction_band_in_HSE06_eV": 1.58}, {"transition": "(-2/-3)", "above_valence_band_eV": {"HSE06": 5.41, "PBE0": 5.8, "r2SCAN": 4.66, "r2SCAN_in_the_large_cell": 4.7}, "below_conduction_band_in_HSE06_eV": 0.36}, {"transition": "(-3/-4)", "above_valence_band_eV": {"HSE06": 5.39, "PBE0": 5.77, "r2SCAN": 4.77, "r2SCAN_in_the_large_cell": 4.75}, "below_conduction_band_in_HSE06_eV": 0.39}]}}, "states": [{"method": "HSE06", "charge": 2, "stable_for_fermi_levels_eV": null, "net_spin_μB": 2, "structure": "One C lies on a 4-fold site of Si, with 4 N at 1.48 to 1.49 Å. One C lies 0.70 Å from a 4-fold site of Si, with 3 N at 1.37 to 1.39 Å. Those two atoms are 3.79 Å apart. Its largest moments, in μB, are 1.41 on N and 0.28 on N.", "energy_eV": {"HSE06": 781.234}, "of_which_Kumagai_Oba_correction_eV": 0.588}, {"method": "HSE06", "charge": 1, "stable_for_fermi_levels_eV": [0.0, 1.32], "net_spin_μB": 1, "structure": "One C lies on a 4-fold site of Si, with 4 N at 1.46 to 1.53 Å. One C lies 0.69 Å from a 4-fold site of Si, with 3 N at 1.36 to 1.40 Å. Those two atoms are 3.69 Å apart. Its largest moments, in μB, are 0.80 on N.", "energy_eV": {"HSE06": 781.159}, "of_which_Kumagai_Oba_correction_eV": 0.086, "nearest_atoms": ["C 0.90 1.61 0.00", "C -0.90 -1.61 0.00", "N 0.45 -1.74 0.00", "N -1.59 -1.59 -1.21", "N -1.59 -1.60 1.22", "N -0.43 1.02 0.00", "N 0.80 3.11 -0.01", "N 1.62 1.14 -1.27", "N 1.62 1.14 1.26"], "next_state_found": {"method": "HSE06", "higher_by_eV": {"HSE06": 0.1}, "net_spin_μB": 1, "structure": "One C lies on a 4-fold site of Si, with 4 N at 1.46 to 1.54 Å. One C lies 0.67 Å from a 4-fold site of Si, with 3 N at 1.37 to 1.40 Å. Those two atoms are 3.71 Å apart. Its largest moments, in μB, are 0.79 on N."}}, {"method": "HSE06", "charge": 0, "stable_for_fermi_levels_eV": [1.32, 3.2], "net_spin_μB": 0, "structure": "One C lies 0.51 Å from a 4-fold site of Si, with 3 N at 1.27 to 1.49 Å. One C lies 0.66 Å from a 4-fold site of Si, with 3 N at 1.36 to 1.41 Å. Those two atoms are 3.63 Å apart.", "energy_eV": {"HSE06": 782.478}, "of_which_Kumagai_Oba_correction_eV": 0, "nearest_atoms": ["C 0.75 1.64 0.18", "C -0.75 -1.64 -0.18", "N -0.36 1.05 0.01", "N 0.61 -1.77 -0.18", "N -1.44 -1.63 -1.39", "N -1.44 -1.63 1.04", "N 0.90 3.06 -0.10", "N 1.72 1.10 1.17", "N 1.88 0.87 -1.72"], "next_state_found": {"method": "HSE06", "higher_by_eV": {"HSE06": 0.11}, "net_spin_μB": 0, "structure": "One C lies on a 4-fold site of Si, with 4 N at 1.34 to 1.62 Å. One C lies 0.64 Å from a 4-fold site of Si, with 3 N at 1.37 to 1.40 Å. Those two atoms are 3.54 Å apart."}}, {"method": "HSE06", "charge": -1, "stable_for_fermi_levels_eV": null, "net_spin_μB": 1, "structure": "One C lies 0.41 Å from a 4-fold site of Si, with 3 N at 1.45 to 1.47 Å. One C lies 0.62 Å from a 4-fold site of Si, with 3 N at 1.28 to 1.47 Å. Those two atoms are 3.67 Å apart. Its largest moments, in μB, are 0.64 on C.", "energy_eV": {"HSE06": 785.808}, "of_which_Kumagai_Oba_correction_eV": 0.337}, {"method": "HSE06", "charge": -2, "stable_for_fermi_levels_eV": [3.2, 4.56], "net_spin_μB": 0, "structure": "One C lies 0.86 Å from a 4-fold site of Si, with 3 N at 1.44 to 1.49 Å and 1 C at 1.53 Å. One C lies 0.86 Å from a 4-fold site of Si, with 3 N at 1.44 to 1.49 Å and 1 C at 1.53 Å. Those two atoms are 1.53 Å apart.", "energy_eV": {"HSE06": 788.87}, "of_which_Kumagai_Oba_correction_eV": 0.986, "nearest_atoms": ["C 0.00 0.00 0.77", "C 0.00 0.00 -0.77", "N 0.02 1.22 0.00", "N 1.22 -0.54 -1.36", "N 1.22 -0.54 1.36", "N -1.27 -0.53 1.35", "N -1.27 -0.53 -1.35"], "next_state_found": {"method": "HSE06", "higher_by_eV": {"HSE06": 1.51}, "net_spin_μB": 0, "structure": "One C lies on a 4-fold site of Si, with 3 N at 1.53 to 1.55 Å. One C lies 0.68 Å from a 4-fold site of Si, with 3 N at 1.27 to 1.47 Å. Those two atoms are 3.52 Å apart."}}, {"method": "HSE06", "charge": -3, "stable_for_fermi_levels_eV": null, "net_spin_μB": 1, "structure": "One C lies between the sites, with 2 N at 1.24 to 1.49 Å and 1 C at 1.48 Å. One C lies between the sites, with 2 N at 1.40 to 1.43 Å and 1 C at 1.48 Å. A 4-fold site of Si is empty, 1.00 Å from the C and 1.68 Å from the C. A 4-fold site of Si is empty, 2.05 Å from the C and 1.99 Å from the C. The two empty sites are 2.91 Å apart. Those two atoms are 1.48 Å apart. Its largest moments, in μB, are 0.66 on C.", "energy_eV": {"HSE06": 794.266}, "of_which_Kumagai_Oba_correction_eV": 2.123}, {"method": "HSE06", "charge": -4, "stable_for_fermi_levels_eV": [4.56, 5.78], "net_spin_μB": 0, "structure": "One C lies 0.69 Å from a 3-fold site of N, with 1 N at 1.18 Å and 1 C at 1.31 Å. One C lies between the sites, with 1 C at 1.31 Å and 2 N at 1.42 Å. A 4-fold site of Si is empty, 1.50 Å from the C and 1.94 Å from the C. A 4-fold site of Si is empty, 1.49 Å from the C and 1.94 Å from the C. The two empty sites are 2.91 Å apart. Those two atoms are 1.31 Å apart.", "energy_eV": {"HSE06": 797.996}, "of_which_Kumagai_Oba_correction_eV": 3.617, "nearest_atoms": ["C -0.14 0.38 0.00", "C 0.79 -0.55 0.00", "N -0.88 1.30 0.00", "N 1.24 -1.08 1.24", "N 1.24 -1.09 -1.24", "N -1.77 -1.09 -1.44", "N -1.77 -1.09 1.44", "N -0.24 1.16 3.02", "N -0.24 1.16 -3.02", "Si 2.71 -0.25 -1.43", "Si 2.71 -0.25 1.44"], "next_state_found": {"method": "HSE06", "higher_by_eV": {"HSE06": 0.55}, "net_spin_μB": 0, "structure": "One C lies 0.89 Å from a 4-fold site of Si, with 2 N at 1.25 to 1.40 Å and 1 C at 1.46 Å. One C lies between the sites, with 1 C at 1.46 Å, 2 N at 1.47 to 1.53 Å and 2 Si at 2.15 to 2.20 Å. A 4-fold site of Si is empty, 2.38 Å from the C and 2.65 Å from the C. Those two atoms are 1.46 Å apart."}}], "search": {"charges_tried": [-8, -7, -6, -5, -4, -3, -2, -1, 0, 1, 2, 3, 4], "r2SCAN_relaxations_in_the_small_cell": 698, "r2SCAN_relaxations_in_the_main_cell": 92, "HSE06_relaxations": 45}, "host_crystal": {"lattice": "relaxed in r²SCAN", "primitive_cell_Å": ["0.0000 0.0000 -2.9056", "3.8027 -6.5865 0.0000", "-7.6055 0.0000 0.0000"], "atoms_Å": ["Si -4.0126 -3.9121 -2.1792", "Si 0.2099 -2.6744 -0.7264", "Si 1.3817 -5.4311 -0.7264", "Si -5.1844 -1.1554 -2.1792", "Si -2.2112 -1.5190 -2.1792", "Si -1.5916 -5.0676 -0.7264", "N -3.8027 -2.1955 -2.1792", "N 0.0000 -4.3910 -0.7264", "N -2.4278 -4.6168 -2.1792", "N -1.3750 -1.9697 -0.7264", "N -4.8211 -4.4109 -0.7264", "N 1.0184 -2.1756 -2.1792", "N 1.4094 -6.3806 -2.1792", "N -5.2121 -0.2059 -0.7264"], "static_permittivity_in_r2SCAN_xx_yy_zz": [7.7, 7.7, 7.7], "supercells": {"small": {"atoms": 84, "nearest_image_Å": 9.6}, "main": {"atoms": 168, "nearest_image_Å": 13.2, "matrix": [[0, 2, 1], [0, 1, -1], [-4, -1, 0]], "k_point": [0.105, -0.188, -0.292]}, "large": {"atoms": 336, "nearest_image_Å": 16.3}}}, "notes_on_the_results": {"notes_with_values_in_HSE06_unless_they_name_another_method": ["C_Si–C_Si(-4) moves, in r²SCAN, by +0.21 eV in the large cell, so its energy isn't converged with the size.", "C_Si–C_Si(-4) has a charge correction of 3.6 eV, so its energy is less sure.", "As the cell gives it, C_Si–C_Si would also take the charge -6 within 0.3 eV of the conduction band. That isn't counted, as those electrons may be the host's own, and so may those of any level as near to that band.", "C_Si–C_Si(+2) has a state in which atoms of the host have joined or left their sites, which isn't counted, whether the host or a guest holds the further holes. It would lie under the less positive charges for a Fermi level below 1.29 eV.", "C_Si(-4) is metastable: in r²SCAN the same atoms are 0.20 eV lower as another defect, which isn't counted and wasn't itself searched. There: One N lies between the sites, with 1 C at 1.28 Å, 2 Si at 1.79 to 2.11 Å and 1 N at 2.21 Å. One C lies 0.39 Å from a 3-fold site of N, with 1 N at 1.28 Å and 2 Si at 1.79 to 1.83 Å. A 4-fold site of Si is empty, 2.39 Å from the N and 1.98 Å from the C. Those two atoms are 1.28 Å apart.", "C_Si(-4) has more electrons than such parts usually hold, near the conduction band, so some may be the host's own.", "C_Si(-4) has a charge correction of 3.4 eV, so its energy is less sure.", "C_Si(+2) has a state in which atoms of the host have joined or left their sites, which isn't counted, whether the host or a guest holds the further holes. It would lie under the less positive charges for a Fermi level below 0.19 eV."]}, "run_times": ["search of many r²SCAN relaxations, four at a time, in the small cell, 14 runs (84 atoms): 392 to 2,272 s each on 16 vCPUs (AMD EPYC, Intel Xeon).", "r²SCAN relaxation, in the main cell, 94 runs: 38 to 311 s each on 8 vCPUs (AMD EPYC, Intel Xeon).", "HSE06 band edges, in the primitive cell (14 atoms): 13 s on 32 vCPUs (AMD EPYC).", "r²SCAN band edges, in the primitive cell, 2 runs (14 atoms): 4 to 16 s each on 32 vCPUs (AMD EPYC).", "HSE06 relaxation, in the main cell, 46 runs: 5 to 20 s each on one H100.", "r²SCAN relaxation, in the large cell: 35 s on 32 vCPUs (AMD EPYC).", "r²SCAN relaxation, in the large cell, 6 runs: 5 to 7 s each on one H100.", "PBE0 relaxation, in the main cell, 7 runs: 5 to 9 s each on one H100.", "PBE0 band edges, in the primitive cell (14 atoms): 11 s on 32 vCPUs (AMD EPYC)."]}